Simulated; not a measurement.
{"formula": "ScTaRu", "space_group": "Cmcm", "property": "optical response and colour of a metal", "method": {"name": "r²SCAN", "program": "dft", "known_error": "In our tests on 21 metals, its reflectance near 633 nm missed the measured one by 4 percentage points in the median, but by 19 to 28 in copper, TiN and AuAl₂, and in an earlier test by 38 in VN."}, "notes": ["The spectrum is that of independent particles, without local fields or spin–orbit coupling. The free electrons' damping isn't calculated, but taken as 0.1 eV. The transitions between bands are smeared by 0.1 eV, and their lifetimes, which would smooth peaks and dips, are left out.", "A reflectance is a flat surface's at normal incidence, and the colour is that of its mirror reflection in daylight. They and ε are means over polarisations. The film is free-standing and has that mean ε, and the sunlight is AM1.5G. The sphere is far smaller than the wavelength, and a value for a range is a mean over photon energy. The dip is the lowest clear local minimum from 390 to 750 nm, and its place is only rough.", "The lowest plasmon is taken as the first energy at which ε₁ rises through zero with an ε₂ under 2, or under 5 if that zero is sharp. The strongest peak of energy loss can lie far higher. Over 8 eV ε₁ often grazes zero, so the plasmon can be many eV wide, and another zero could have counted. Its energy hasn't been tested against measurement."], "values": {"unscreened_plasma_energy_of_free_electrons_eV": 4.22, "least_unscreened_plasma_energy_over_polarisations_eV": 3.09, "polarisation_of_plasmon_and_onset": "along a", "lowest_plasmon_eV": 14.7, "interband_onset_eV": null, "reflectance_percent": {"450 nm": 53, "550 nm": 58, "633 nm": 58, "650 nm": 56}, "permittivity_at_633_nm": {"ε1": 8.9, "ε2": 32}, "dip_in_reflectance": {"wavelength_nm": 400, "reflectance_percent": 47}, "interband_ε2": {"0.5 eV": 34, "0.75 eV": 31, "1 eV": 24, "1.25 eV": 25, "1.5 eV": 26, "2 eV": 32, "3 eV": 16, "5 eV": 13}, "colour_CIELAB": {"L*": 81, "a*": -1, "b*": 5, "C*": 5}, "sunlight_absorbed_by_an_opaque_piece_percent": 43, "daylight_through_a_10_nm_film_percent": 16, "width_of_hyperbolic_range_eV": 0.0, "absorption_of_a_small_sphere_in_water_um2_per_um3": {"400 to 700 nm": 12, "700 to 1350 nm": 4.4}, "mean_interband_ε2_from_800_to_2500_nm": 27}, "structure": {"cell": {"a": 3.228, "b": 14.034, "c": 4.581}, "sites": [["Sc", "4c", 0, 0.0774, 0.25], ["Ta", "4c", 0, 0.7649, 0.25], ["Ru", "4c", 0, 0.4116, 0.25]], "relaxed_in": "r²SCAN", "starting_structure": "a calculated one from the Alexandria database"}, "ground_state": {"method": "r²SCAN", "program": "dft", "energy_above_hull_meV_per_atom": 50, "magnetic_order": "none"}, "notes_on_the_results": {"notes": ["The free electrons' plasma energy is 4.22 eV (4.9 along a, 3.1 along b and 4.5 along c). The plasmon is given for light polarised along a, where the crystal conducts best. That polarisation's ε₁ first rises through zero at 0.89 eV, but with an ε₂ of 27 that is too damped to count as a plasmon. The lowest zero that is sharp, or has little loss, is the plasmon at 14.70 eV.", "Up to 8 eV, the mean ε₂ of the transitions between bands has a local peak of 32 at 2.0 eV. For light polarised along a, the ε₂ of the transitions between bands is already over 1 at 0.3 eV, the lowest energy that is looked at, so no onset is given. A clear window, in which it stays under 1 just above the plasmon, is looked for only where the plasmon lies under 5 eV.", "At 633 nm, depending on the polarisation, it reflects 56% along a, 55% along b and 61% along c, a contrast of 6 points.", "The absorption of a small sphere of it in water has no strong, clear peak between 0.5 and 5 eV, but rises to 39 μm² per μm³ by 5 eV. The sphere's plasmon needs ε₁ near −3.5 and a small ε₂.", "From 3.38 eV to 4.17 eV, ε₁ is negative for one polarisation and positive for another, and that is the widest of several such stretches. But to count as hyperbolic it has to be larger in size than ε₂ in both, and no such range is 0.05 eV wide. Within that stretch it comes nearest at 3.99 eV, where ε is −1.3 + 16i along a, 1.6 + 20i along b and 0.61 + 17i along c."]}, "run_times": {"this_property": ["r²SCAN single point with independent-particle optics (6 atoms, 560 k-points, 280-point k-mesh for the optics, 104 bands, k·p interpolation between the k-points): 47 s on 4 vCPUs (AMD EPYC)."]}}